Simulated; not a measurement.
{"formula": "CdIn2Cl4", "space_group": "Pbam", "property": "relaxed structure and formation energy", "method": {"name": "r²SCAN+rVV10", "program": "dft"}, "notes": ["A learned potential took the relaxation's first steps, and DFT finished it. No distortion of lower symmetry was looked for, except any that an order of spins or orbitals brings, so the crystal may be unstable against one.", "The hull is built from a list of measured and predicted phases of these elements, in the same method. Most of those were relaxed by a learned potential and then loosely by DFT, which in a few left the potential's cell as it was.", "A label such as Cl1 counts that element's sites, in the structure's order.", "The formation energy is relative to hcp Cd, fcc In and Cl₂ molecules.", "Our list of phases has no other structure of this formula, so none was compared.", "The gap of a halide in r²SCAN+rVV10 is typically 25 to 35% too narrow, by our tests."], "values": {"formation_energy_eV_per_atom": -1.186, "energy_above_hull_meV_per_atom": 10, "cohesive_energy_eV_per_atom": 2.88, "band_gap_eV": 1.78, "gap_is_direct": true, "least_direct_gap_eV": 1.78, "density_g_per_cm3": 4.16, "volume_Å3_per_atom": 27.6, "magnetic_order": "none", "dimensions_of_bonding": 3, "is_polar": false, "nearest_neighbours_Å": {"Cd–Cl": 2.59, "In–Cl": 2.98}, "neighbours": {"Cd": "6 Cl (2 at 2.59 and 4 at 2.65 Å) [CdCl₆ octahedron, angles 85 to 95°]", "In": "7 Cl (5 at 2.98 to 3.11 and 2 at 3.54 to 3.60 Å)", "Cl1": "1 Cd at 2.59 Å and 4 In at 3.11 Å", "Cl2": "2 Cd at 2.65 Å (95° apart) and 3 In (1 at 2.98, 1 at 3.54 and 1 at 3.60 Å)"}, "shortest_distances_of_other_pairs_Å": {"Cd–Cd": 3.92, "In–In": 3.92}, "lowest_mixture_of_other_formulas": [{"formula": "CdInCl3", "space_group": "Pnma", "share_of_atoms": 0.714, "formation_energy_eV_per_atom": -1.271, "structure_is_by_analogy": true}, {"formula": "In7Cl9", "space_group": "Pa-3", "share_of_atoms": 0.254, "formation_energy_eV_per_atom": -1.137, "structure_is_from": "the Materials Project"}, {"formula": "In", "share_of_atoms": 0.032}], "energy_above_that_mixture_meV_per_atom": 10}, "structure": {"cell": {"a": 8.557, "b": 11.521, "c": 3.92}, "sites": [["Cd", "2a", 0, 0, 0], ["In", "4h", 0.0739, 0.3289, 0.5], ["Cl", "4g", 0.1454, 0.8029, 0], ["Cl", "4h", 0.1778, 0.0817, 0.5]], "relaxed_in": "r²SCAN+rVV10", "before_relaxation": {"source": "a calculated one from the Alexandria database", "space_group": "Pbam", "cell": {"a": 8.635, "b": 12.048, "c": 4.084}, "sites": [["Cd", "2a", 0, 0, 0], ["In", "4h", 0.0824, 0.3159, 0.5], ["Cl", "4g", 0.1386, 0.8062, 0], ["Cl", "4h", 0.1807, 0.0737, 0.5]]}}, "notes_on_the_results": {"notes": ["Through its 6 Cl, Cd shares edges with 2 Cd and 8 In, and corners with 4 In. Through its 7 Cl, In shares faces with 2 In, edges with 4 Cd and 3 In, and corners with 2 Cd and 6 In.", "The relaxed crystal is itself among the listed phases, one from Alexandria.", "No moments survive from a start with parallel spins.", "The band gap is direct, at the zone-boundary point k = (0, 0, 0.5). Here k is in the reciprocal axes of the conventional cell."], "on_the_method": {"known_error": "On compounds with a large volume per atom in our tests, it missed measured formation enthalpies by 0.06 eV per atom and volumes by 1.7% on average. Its competing phases and elements may have used any of our builds. Put on one zero, their energies agreed within 0.13 meV per atom in nine of ten, but about one magnetic run in fifty ended in another state."}}, "run_times": {"relaxation_and_ground_state": ["The learned potential PET-MAD, first guess at the structure, which DFT may not use (14 atoms): 17 s on 4 vCPUs (AMD EPYC).", "r²SCAN+rVV10 single point (14 atoms, 24 k-points, spin-polarised): 29 s on 4 vCPUs (Intel Xeon).", "r²SCAN+rVV10 relaxation, 2 runs (14 atoms): 11 s (120 k-points, 2 steps) and 16 s (24 k-points, 7 steps) on 16 vCPUs (Intel Xeon).", "r²SCAN+rVV10 single point with band energies (14 atoms, 24 k-points, bands at 67 k-points): 12 s on 16 vCPUs (Intel Xeon).", "r²SCAN+rVV10 single point with band energies (14 atoms, 24 k-points, bands at 4 k-points): 18 s on 4 vCPUs (Intel Xeon).", "Together these used 15 vCPU-minutes."]}}